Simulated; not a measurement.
{"formula": "PdSbO4", "space_group": "Pnc2", "property": "Mössbauer parameters", "of": {"nucleus": "121Sb"}, "method": {"name": "r²SCAN", "program": "dft", "known_error": "In our tests its isomer shifts missed 16 measured ones by 0.5 mm/s on average, and its quadrupole couplings missed 83 measured ones of various elements, three of them Sb's, by 10% in the median."}, "notes": ["The parameters are for atoms at rest. Velocities are for the γ ray of 37.13 keV. The coupling is eQVzz, for the ground level's tabulated quadrupole moment Q of −543 mb (Stone, IAEA, INDC(NDS)-0833, 2021).", "The hyperfine field rests on the calculated magnetic order, leaves out its orbital and dipolar parts, and isn't given as a value. At Sb in Pd₂MnSb it was 15% too large (Phys. Rev. C 13, OSTI 7362589).", "The isomer shift is against InSb, from the density at the nucleus by a straight line that is fitted to the measured shifts of 16 sites. In our tests that line put InSb itself at +0.47 mm/s, and not at zero. How well it ranks similar crystals hasn't been tested.", "Spin–orbit coupling is left out, which can move the gradients at and beside Sb. In our tests it moved some heavy elements' by next to nothing, and Bi's in Bi₂Se₃ by over half.", "The gradients are those of the magnetic state, whose order, uneven filling of the orbitals or slight distortion can give a site a gradient or an asymmetry that the structure's symmetry forbids.", "The remaining notes are on the crystal's structure and ground state.", "Without a U, r²SCAN can turn an insulating oxide or halide with moments into a metal.", "r²SCAN can give a metal moments that are too large, or that the real one lacks, and can choose the wrong order."], "values": {"sites": {"Sb": {"isomer_shift_mm_per_s": 7.55, "quadrupole_coupling_mm_per_s": 1.13, "Vzz_1e21_V_per_m2": -2.57, "asymmetry": 0.42, "Vzz_axis": "towards a neighbouring O", "contact_hyperfine_field_T": null}}}, "structure": {"cell": {"a": 5.305, "b": 4.599, "c": 5.607}, "sites": [["Pd", "2a", 0, 0, 0], ["Sb", "2b", 0.5, 0, 0.3045], ["O", "4c", 0.1816, 0.227, 0.257], ["O", "4c", 0.3466, 0.7415, 0.5426]], "relaxed_in": "r²SCAN", "starting_structure": "a calculated one from the Alexandria database"}, "ground_state": {"method": "r²SCAN", "program": "dft", "energy_above_hull_meV_per_atom": 23, "magnetic_order": "antiferromagnetic"}, "notes_on_the_results": {"notes": ["At Sb the calculation gives a contact hyperfine field of zero.", "By Löwdin's projections, Sb's valence shell holds 1.01 s and 1.75 p electrons, of which the p orbital along the axis of Vzz holds 0.58 electrons, and the two across it 0.58 each on average. These counts move charge from anions to cations, so they compare only between sites with like neighbours, and to about 0.03 electron. In our tests an imbalance of under 0.2 electron followed the gradient poorly. In a few test crystals an s electron was worth about −19 mm/s of shift, and a p electron +1.", "The remaining notes are on the crystal's structure and ground state.", "The crystal lies 23 meV per atom above another structure of this formula, one from OQMD in space group I4_1md."]}, "run_times": {"this_property": ["r²SCAN single point with electric field gradients, 2 runs (24 atoms, spin-polarised): 48 s (336 k-points) and 79 s (700 k-points) on 16 vCPUs (AMD EPYC).", "r²SCAN single point (24 atoms, 384 k-points, spin-polarised): 64 s on 16 vCPUs (AMD EPYC).", "Together these used 51 vCPU-minutes."]}}